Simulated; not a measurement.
{"formula": "AgAl2", "space_group": "P3m1", "property": "Bader charges", "method": {"name": "r²SCAN, with Bader's analysis of the density", "program": "our DFT code", "known_error": "In our tests on over 100 crystals, our DFT code's and VASP's mean charges of an element differed by 0.01 e in the median, and by about 0.3 e at most, in perchlorates, where our DFT code's match a calculation with all the electrons."}, "notes": ["Sites are numbered by element in the order of the structure's list, and are given only where an element's atoms differ by 0.05 e or more.", "A Bader charge is not an oxidation state: in a salt it's usually smaller, and in an alloy it also counts how the atoms share the space.", "Our own script averages the atoms' charges, and gives any maximum of the density on a bond between two like atoms of a non-metal or metalloid to those atoms.", "Electrons between the atoms, as in an electride, count as an atom's unless the density has a maximum there."], "caution": "The crystal's structure or ground state is in some doubt; see the notes after the results.", "structure": {"cell": {"a": 5.753, "c": 6.85}, "sites": [["Ag", "1a", 0, 0, 0], ["Ag", "3d", 0.1671, 0.8329, 0.3512], ["Al", "1b", "1/3", "2/3", 0.6817], ["Al", "1c", "2/3", "1/3", 0.3446], ["Al", "3d", 0.4992, 0.5008, 0.0151], ["Al", "3d", 0.8311, 0.1689, 0.6805]], "relaxed_in": "r²SCAN", "starting_structure": "a calculated one from the Alexandria database"}, "values": {"mean_charges_e": {"Ag": -0.74, "Al": 0.37}, "charges_of_unlike_sites_e": {"Ag1": -0.93, "Ag2": -0.68}, "mean_basin_volumes_Å3": {"Ag": 19.9, "Al": 14.6}}, "ground_state": {"method": "r²SCAN", "program": "our DFT code", "energy_above_hull_meV_per_atom": 35, "magnetic_order": "none"}, "notes_on_the_results": {"notes": ["The remaining notes are on the crystal's structure and ground state.", "Another structure of this formula, one from Alexandria in space group P-3m1, lies 32 meV per atom below the crystal."]}, "run_times": {"this_property": ["Our DFT code, r²SCAN single point with Bader charges (12 atoms, 486 k-points): 39 s on 4 vCPUs (Intel Xeon)."]}}